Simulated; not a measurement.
{"material": "amorphous Si₄₉C₂₃N₁₉H₉ at 2.643 g/cm³", "nominal_atomic_percent": {"C": 23.0, "H": 9.0, "N": 19.0, "Si": 49.0}, "how_its_cells_were_made": "Learned potentials (NEPs) cooled 6 melts of about 107 atoms (starting temperature 3600 to 4000 K) at 8.2 to 35 K/ps, at the stated density. Of several coolings of each, the amorphous one of lowest energy was annealed by the learned potential PET-MAD. The amorphous ones were 1 from NEP89 and 5 from the NEP fitted to PBEsol. VASP, in r²SCAN+rVV10 without spin, then relaxed each glass's atoms at 0 K. Springs hindered gas molecules from forming while it was hot. The density is an input. So fast a quench leaves far more dangling bonds than a real film has, and the composition may really crystallise or unmix.", "cells": 6, "density": {"method": "It's an input.", "g_per_cm3": 2.64}, "pressure": {"method": "The static pressure at that density, in r²SCAN+rVV10 by our DFT code.", "known_error": "It was within 1.5 GPa of VASP's in 19 films. It depends on the quench, and isn't a prediction of a deposited film's stress.", "gpa": -5.5}, "thermal_conductivity": {"method": "Calculated by the harmonic theory of Allen and Feldman, in r²SCAN+rVV10 without spin, by our plane-wave PAW DFT code. That relaxed each cell's atoms again at its volume, to 0.003 eV/Å, and found its force constants by perturbation theory, at 500 eV and the k-point (¼, ¼, ¼). They were interpolated to 4×4×4 wavevectors, with the long-ranged forces of the Born charges. Those forces are left out in cell 4, where the filled and empty levels at that k-point, which may be a defect's, lie within 0.5 eV, and the levels there are smeared by 0.05 eV. A mode's diffusivity sums its couplings to the others by the heat flux, and we gave that sum's delta function a Gaussian's standard deviation of 1.6 to 1.7 meV, which is four spacings of the lower half of the modes. The modes have Bose–Einstein statistics, and the structure is frozen at every temperature. Anharmonicity, the long free paths of sound waves, any electrons' heat and a film's interfaces are left out.", "known_error": "It failed its check, and can read far too low. For 17 films of silicon nitride, silicon and carbon at room temperature, it gave a median 0.7 of the measured value, and 0.4 to 1.0 for eight in ten. It told them apart no better than one constant does. Hydrogenated silicon came out at a third of the measured value, and a bulk diamond-like carbon at under a tenth. Three carbon films read 0.8 to 1.5 at room temperature, and 0.4 to 0.9 at 100 K.", "numerical_tests": "In tests on ten networks' cells, more k-points moved the value at 300 K by 1% or less, and the Born charges' forces by up to 3%. Twice the atoms raised silicon's by 11%. VASP's force constants, with our own sum, agreed within about 1% in one cell.", "cautions": ["Some of these results are doubtful; see the notes after them."], "at_300_k_w_per_m_k": 1.1, "its_standard_error_over_the_cells": 0.02, "by_cell_at_300_k_w_per_m_k": {"1": 1.04, "2": 1.08, "3": 1.09, "4": 1.11, "5": 1.21, "6": 1.08}, "thermal_diffusivity_at_300_k_mm2_per_s": 0.551, "by_temperature_w_per_m_k": {"100 K": 0.459, "150 K": 0.71, "200 K": 0.887, "250 K": 1.01, "300 K": 1.1, "400 K": 1.21, "500 K": 1.28, "600 K": 1.32}, "notes_on_the_results": {"cautions": ["In cells 3 and 5, halving or doubling the Gaussian changes the value at 300 K by 10 to 13%.", "In every cell, halving or doubling the Gaussian changes the value at 100 K by 15 to 27%."]}}, "minimum_thermal_conductivity": {"method": "Cahill and Pohl's formula, for comparison, with the speeds of sound from Voigt's averages of VASP's r²SCAN+rVV10 elastic constants. For those a learned potential proposed how the ions follow a strain.", "known_error": "For 17 films, the value at 300 K was a median 0.75 of the measured one, and 0.55 to 1.5 for eight in ten. It told them apart no better than one constant does.", "longitudinal_and_transverse_speeds_km_per_s": [9.46, 5.87], "at_300_k_w_per_m_k": 1.5, "at_high_temperature_w_per_m_k": 2.2}, "thermodynamics": {"method": "Our harmonic sums over the same r²SCAN+rVV10 modes of our DFT code, at constant volume.", "known_error": "They weren't checked against measurements. They leave out anharmonicity, expansion, the glass transition and the configurational entropy.", "heat_capacity_j_per_g_k": {"100 K": 0.182, "150 K": 0.352, "200 K": 0.51, "250 K": 0.645, "300 K": 0.755, "400 K": 0.914, "500 K": 1.01, "600 K": 1.08}, "vibrational_entropy_at_300_k_j_per_k_and_mole_of_atoms": 10.9, "zero_point_energy_mev_per_atom": 109.0}, "vibrations": {"method": "Our sums over the same harmonic r²SCAN+rVV10 modes and Allen–Feldman diffusivities of our DFT code, with the cells pooled. A participation ratio is 1 where all atoms share a mode's energy equally.", "known_error": "They weren't checked against measurements. In four cells of various glasses, VASP's wavenumbers agreed within about 5 cm⁻¹ (root mean square). So small a cell describes the lowest band poorly, and overstates a localised mode's participation ratio.", "columns": ["per cent of the modes", "their mean diffusivity in mm²/s", "per cent of the conductivity at 300 K", "their mean participation ratio at Γ", "per cent of the infrared intensity at Γ, by the Born charges of cells 1, 2, 3, 5 and 6"], "by_wavenumber_per_cm": {"0 to 200": [7.9, 1.368, 32.2, 0.32, 0.8], "200 to 400": [28.3, 0.63, 46.7, 0.42, 3.6], "400 to 600": [21.3, 0.342, 14.9, 0.36, 8.9], "600 to 800": [21.3, 0.149, 4.1, 0.21, 47.0], "800 to 1000": [15.9, 0.153, 2.1, 0.15, 32.5], "1000 to 1200": [2.0, 0.031, 0.0, 0.02, 2.4], "1200 to 1400": [0.2, 0.0, 0.0, 0.02, 0.0], "1400 to 1600": [0.2, 0.004, 0.0, 0.01, 0.3], "1600 to 1800": [0.1, 0.034, 0.0, 0.01, 0.6], "1800 to 2000": [0.2, 0.005, 0.0, 0.01, 0.7], "2000 to 2200": [1.2, 0.001, 0.0, 0.01, 1.1], "2200 to 2400": [0.8, 0.002, 0.0, 0.01, 0.6], "2400 to 2600": [0.1, 0.078, 0.0, 0.01, 1.3], "2800 to 3000": [0.4, 0.0, 0.0, 0.01, 0.0], "3000 to 3200": [0.2, 0.0, 0.0, 0.01, 0.0], "3200 to 3400": [0.1, 0.0, 0.0, 0.01, 0.1]}}, "dielectric_response": {"method": "Perturbation theory in r²SCAN+rVV10 by our DFT code, on a shifted 2×2×2 mesh, with the ions' part from the harmonic modes at Γ. One soft mode can dominate that part in a cell, so these are medians over cells 1, 2, 3, 5 and 6.", "known_error": "These weren't checked against measurements, and defect levels in a quenched cell's gap can inflate them. In 16 cells the electronic constant was a median 7% above that of a method in VASP, and the static one 11%.", "electronic_dielectric_constant": 7.64, "static_dielectric_constant": 12.5, "mean_born_charges_e": {"C": -2.6, "H": -0.43, "N": -2.98, "Si": 2.46}}, "run_times": ["r²SCAN+rVV10 relaxation, perturbation theory with a field and Allen–Feldman sums in our DFT code, 5 runs (106 to 108 atoms): 605 to 684 s each on 16 vCPUs (AMD EPYC).", "r²SCAN+rVV10 relaxation, perturbation theory and Allen–Feldman sums in our DFT code (106 atoms): 473 s on 16 vCPUs (AMD EPYC)."]}